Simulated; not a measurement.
{"material": "Lu₃Si₅ on InP(110)", "family": "semiconductors under one contact", "design": {"semiconductor": "InP", "face": "(110)", "contact": "Lu3Si5"}, "name": "Lu₃Si₅ on InP(110)", "semiconductor": "InP", "semiconductor_face": "(110)", "contact": "Lu3Si5", "contact_structure": "AlB₂ type with ordered vacancies", "contact_space_group": "P-62m", "spin": "none, so any magnetic order is left out", "terminating_element": null, "segregated_element": null, "method": "Periodic cells of alternating semiconductor and contact, each with two interfaces and its own orientation of the contact, which takes the strain. The learned potential PET-MAD chose each cell's endings and arrangement. Our DFT code then relaxed all but the semiconductor's middle in r²SCAN (PAW, 480 eV). A barrier joins r²SCAN's Fermi level to the bulk's HSE06 band edges through the electrostatic potential in that middle, with spin–orbit coupling in the valence edge. It and the interface energy are means of the cell's two interfaces. The interface energy is against the bulk semiconductor and the strained contact, whose strain energy is the learned potential's, at the chemical potentials given, and against the pure element for any added atoms. A relaxation has settled once its forces are under 0.12 eV/Å and the next step promises under 0.03 eV, or once they are under 0.35 eV/Å and two steps have gained under 0.03 eV.", "check_against_measurements": {"summary": "The calculated electron barriers were compared with 84 published values, for cleanly laid metals and a few silicides on 16 semiconductors, and their difference between two semiconductors under one contact was 0.42 eV off (root mean square), or 0.38 eV without two partly finished cases. Diamond, SiC, GaN and ZnO were then set aside, as their barriers had been 0.6 to 1.2 eV off in separate checks of changing the contact, and on the other eleven it was 0.30 eV off, against 0.58 eV for predicting none, with barriers that were 0.16 eV too low on average, and nearly 0.4 eV on ZnS, ZnTe and CdTe. The difference between two contacts on one III–V crystal was worse than predicting none, and so was that between two nitrides or other such compounds on Si or Ge. On Ge, counting a later comparison, six of the seven contacts that were calculated under 0.35 eV measure 0.49 to 0.60. The ordered alloys, InAs, GaSb, AlSb, AlP, BP, BAs, BeTe, CdSe, the polar faces of CdS, compound contacts on any of these but Si and Ge, hole barriers, interface energies and the effect of changing the face are unchecked.", "properties": {"electron barrier": {"bar": "missed, with an error in a change of 0.42 eV, against a bar of 0.40 and 1.50 for predicting no change, once two partly finished cases are counted", "least_change_taken_as_resolved": "0.45 eV"}}, "failed": {"a barrier's change between two contacts on one III–V crystal": "an error in a change of 0.22 eV, against a bar of 0.40 and 0.17 for predicting no change", "a barrier's change between two nitrides or other such compounds on Si or Ge": "an error in a change of 0.36 eV, against a bar of 0.40 and 0.26 for predicting no change"}}, "known_limit": "Where our DFT code holds a lanthanide's 4f shell in the core, it uses pslibrary's PAW files with an added f projector. That projector was set by agreement with VASP, so a repeat in VASP isn't wholly independent.", "notes": ["the 4f electrons of Lu are held in the core, as for a trivalent atom", "every interface is clean and at 0 K; the search lets the outer 3 to 4 Å of each crystal mix, which for a reactive metal can take up most or all of the contact, as that may be only 11 Å thick", "the search is short and can miss the lowest arrangement, and the barriers have no image lowering or band bending", "the k-mesh is shifted to leave out the zone's centre, so states at a band's very edge aren't sampled; a negative barrier means that the Fermi level lies in the band, and its size is rough", "VASP supplied the band edges' small steps from the k-mesh to the true extrema, and the spin–orbit shift"], "caution": "Some of these results are doubtful; see the notes after them.", "electron_barrier_eV": 0.01, "hole_barrier_eV": 1.33, "hse06_band_gap_eV": 1.34, "interface_energy_J_per_m2": -0.09, "values_are": "means over the cells", "cells_without_a_result": 0, "barrier_standard_error_eV": 0.47, "barrier_standard_error_is": "from the difference between a cell's two interfaces", "chemical_potentials_against_the_elements_eV": {"In": -0.38, "P": -0.38, "Lu": -0.87, "Si": -0.52}, "cells": [{"contact_face": "(11-20)", "contact_strains_percent": [5.8, 2.8], "area_angstrom2": 98.6, "formula": "In45Lu32P49Si40", "electron_barrier_eV": 0.01, "hole_barrier_eV": 1.33, "interface_energy_J_per_m2": -0.09, "rough_electron_barriers_at_the_semiconductors_upper_and_lower_faces_from_the_field_in_its_middle_eV": [0.48, -0.46], "k_mesh": [4, 2, 1], "largest_force_eV_per_angstrom": 0.109, "relaxation_settled": true, "thickest_mixed_layer_angstrom": 1.7, "contact_atoms": 72, "contact_atoms_over_3.6_angstrom_from_the_semiconductors": 47, "structure_from_the_learned_potential": {"lattice_angstrom": [[8.349, 0.0, 0.0], [0.0, 11.807, 0.0], [-0.015, 4.188, 38.879]], "species": ["Lu", "Lu", "Lu", "Lu", "Si", "Si", "Si", "Si", "Si", "Si", "Si", "Si", "Si", "Si", "Lu", "Lu", "Lu", "Lu", "Lu", "Lu", "In", "P", "P", "P", "Lu", "Lu", "In", "P", "P", "In", "P", "P", "In", "In", "P", "P", "In", "In", "P", "In", "In", "P", "In", "In", "In", "In", "P", "P", "P", "P", "In", "In", "In", "In", "P", "P", "P", "P", "In", "In", "In", "In", "P", "P", "P", "P", "In", "In", "In", "In", "P", "P", "P", "P", "In", "In", "In", "In", "P", "P", "P", "P", "In", "In", "In", "In", "P", "P", "P", "P", "In", "In", "In", "In", "P", "P", "P", "P", "In", "In", "P", "P", "P", "P", "In", "In", "In", "In", "P", "P", "P", "P", "In", "In", "P", "P", "Lu", "Lu", "Lu", "Lu", "Lu", "Lu", "Si", "Si", "Si", "Si", "Si", "Si", "Si", "Si", "Si", "Si", "Lu", "Lu", "Lu", "Lu", "Lu", "Lu", "Si", "Si", "Si", "Si", "Si", "Si", "Si", "Si", "Si", "Si", "Lu", "Lu", "Lu", "Lu", "Lu", "Lu", "Si", "Si", "Si", "Si", "Si", "Si", "Si", "Si", "Si", "Si", "Lu", "Lu"], "cartesian_positions_angstrom": [[4.219, 9.061, -15.577], [8.322, 9.06, -15.578], [8.368, 4.868, -15.497], [4.167, 4.868, -15.496], [2.096, 6.955, -15.113], [6.271, 6.92, -15.056], [2.097, 2.758, -14.29], [2.1, 11.498, -14.231], [6.275, 11.115, -14.286], [6.273, 2.9, -14.177], [2.099, 9.047, -13.697], [6.275, 8.882, -13.552], [2.094, 5.06, -13.198], [6.27, 5.063, -13.152], [0.052, 7.051, -12.92], [4.136, 7.052, -12.922], [0.232, 10.82, -12.22], [3.964, 10.821, -12.218], [4.042, 3.223, -12.224], [0.154, 3.219, -12.223], [6.267, 1.018, -12.174], [2.098, 1.208, -11.655], [2.088, 8.327, -11.511], [6.261, 8.11, -11.434], [6.271, 5.709, -10.385], [2.096, 5.855, -10.394], [6.278, 2.513, -9.675], [0.068, 4.348, -9.466], [4.12, 4.347, -9.466], [2.097, 2.472, -9.455], [4.209, 10.656, -9.43], [8.333, 10.657, -9.432], [6.272, 9.252, -9.167], [2.096, 9.319, -9.134], [2.094, 7.345, -7.467], [6.268, 7.312, -7.461], [4.17, 5.84, -7.296], [0.016, 5.841, -7.296], [6.267, 1.563, -7.313], [8.315, 0.074, -7.235], [4.217, 0.075, -7.234], [2.092, 1.45, -7.204], [2.087, 2.952, -5.218], [2.087, 8.855, -5.218], [6.262, 2.952, -5.218], [6.262, 8.855, -5.218], [0.0, 10.331, -5.218], [0.0, 4.428, -5.218], [4.174, 10.331, -5.218], [4.174, 4.428, -5.218], [4.174, 5.904, -3.131], [4.174, 0.0, -3.131], [0.0, 5.904, -3.131], [0.0, 0.0, -3.131], [2.087, 1.476, -3.131], [2.087, 7.38, -3.131], [6.262, 1.476, -3.131], [6.262, 7.38, -3.131], [6.262, 8.855, -1.044], [6.262, 2.952, -1.044], [2.087, 8.855, -1.044], [2.087, 2.952, -1.044], [4.174, 4.428, -1.044], [4.174, 10.331, -1.044], [0.0, 4.428, -1.044], [0.0, 10.331, -1.044], [0.0, 0.0, 1.044], [0.0, 5.904, 1.044], [4.174, 0.0, 1.044], [4.174, 5.904, 1.044], [6.262, 7.38, 1.044], [6.262, 1.476, 1.044], [2.087, 7.38, 1.044], [2.087, 1.476, 1.044], [2.087, 2.952, 3.131], [2.087, 8.855, 3.131], [6.262, 2.952, 3.131], [6.262, 8.855, 3.131], [0.0, 10.331, 3.131], [0.0, 4.428, 3.131], [4.174, 10.331, 3.131], [4.174, 4.428, 3.131], [4.174, 5.904, 5.218], [4.174, 0.0, 5.218], [0.0, 5.904, 5.218], [0.0, 0.0, 5.218], [2.087, 1.476, 5.218], [2.087, 7.38, 5.218], [6.262, 1.476, 5.218], [6.262, 7.38, 5.218], [6.257, 2.929, 7.284], [2.082, 2.93, 7.284], [2.08, 8.893, 7.3], [6.254, 8.892, 7.301], [8.344, 4.396, 7.304], [4.171, 4.396, 7.304], [8.343, 10.376, 7.336], [4.169, 10.376, 7.336], [8.338, 5.96, 9.315], [4.162, 5.96, 9.315], [2.076, 7.384, 9.367], [6.251, 7.383, 9.369], [6.255, 1.505, 9.41], [2.081, 1.506, 9.409], [8.342, 11.775, 9.505], [4.167, 11.775, 9.505], [2.075, 3.304, 11.215], [6.249, 3.304, 11.216], [4.16, 10.142, 11.485], [8.339, 10.141, 11.485], [8.336, 4.774, 11.676], [4.162, 4.774, 11.676], [6.249, 8.628, 11.662], [2.075, 8.619, 11.664], [6.248, 1.306, 12.994], [2.073, 1.306, 12.992], [8.34, 7.066, 13.767], [4.16, 7.066, 13.768], [4.162, 3.157, 13.962], [8.337, 3.157, 13.962], [8.342, 11.304, 13.879], [4.167, 11.304, 13.879], [6.251, 5.216, 14.617], [2.076, 5.218, 14.62], [6.259, 9.272, 14.755], [2.084, 9.283, 14.774], [6.255, 1.091, 15.237], [2.08, 1.095, 15.235], [6.249, 7.219, 15.92], [2.075, 7.221, 15.926], [2.075, 3.327, 16.066], [6.25, 3.326, 16.066], [8.336, 5.274, 16.952], [4.165, 5.273, 16.952], [8.334, 9.088, 16.929], [4.169, 9.088, 16.929], [8.338, 1.437, 17.119], [4.164, 1.437, 17.119], [2.082, 11.124, 17.567], [6.257, 11.124, 17.575], [2.081, 3.773, 18.39], [6.256, 3.744, 18.393], [2.077, 6.792, 18.31], [6.252, 6.811, 18.302], [2.077, 9.168, 19.037], [6.252, 9.171, 19.053], [2.078, 1.332, 19.089], [6.253, 1.324, 19.092], [8.344, 11.15, 20.012], [4.16, 11.15, 20.013], [8.356, 3.202, 20.256], [4.151, 3.202, 20.256], [8.331, 7.333, 20.218], [4.168, 7.333, 20.218], [2.081, 5.285, 20.817], [6.255, 5.288, 20.846], [2.082, 9.589, 21.412], [6.257, 9.586, 21.433], [2.082, 0.931, 21.458], [6.255, 0.825, 21.443], [2.08, 3.322, 22.313], [6.255, 3.258, 22.233], [2.076, 7.272, 22.247], [6.252, 7.235, 22.307], [8.314, 5.289, 23.284], [4.192, 5.289, 23.28]]}, "structure_relaxed_in_r2scan": {"lattice_angstrom": [[8.349, 0.0, 0.0], [0.0, 11.807, 0.0], [-0.006, 4.252, 39.032]], "species": ["Lu", "Lu", "Lu", "Lu", "Si", "Si", "Si", "Si", "Si", "Si", "Si", "Si", "Si", "Si", "Lu", "Lu", "Lu", "Lu", "Lu", "Lu", "In", "P", "P", "P", "Lu", "Lu", "In", "P", "P", "In", "P", "P", "In", "In", "P", "P", "In", "In", "P", "In", "In", "P", "In", "In", "In", "In", "P", "P", "P", "P", "In", "In", "In", "In", "P", "P", "P", "P", "In", "In", "In", "In", "P", "P", "P", "P", "In", "In", "In", "In", "P", "P", "P", "P", "In", "In", "In", "In", "P", "P", "P", "P", "In", "In", "In", "In", "P", "P", "P", "P", "In", "In", "In", "In", "P", "P", "P", "P", "In", "In", "P", "P", "P", "P", "In", "In", "In", "In", "P", "P", "P", "P", "In", "In", "P", "P", "Lu", "Lu", "Lu", "Lu", "Lu", "Lu", "Si", "Si", "Si", "Si", "Si", "Si", "Si", "Si", "Si", "Si", "Lu", "Lu", "Lu", "Lu", "Lu", "Lu", "Si", "Si", "Si", "Si", "Si", "Si", "Si", "Si", "Si", "Si", "Lu", "Lu", "Lu", "Lu", "Lu", "Lu", "Si", "Si", "Si", "Si", "Si", "Si", "Si", "Si", "Si", "Si", "Lu", "Lu"], "cartesian_positions_angstrom": [[4.208, 9.088, -15.637], [8.318, 9.089, -15.636], [8.353, 4.806, -15.588], [4.172, 4.805, -15.588], [2.088, 6.906, -15.117], [6.262, 6.906, -15.093], [2.088, 2.812, -14.413], [2.089, 11.346, -14.318], [6.262, 11.072, -14.346], [6.262, 2.839, -14.275], [2.089, 8.928, -13.787], [6.264, 8.839, -13.633], [2.088, 5.033, -13.311], [6.262, 5.0, -13.264], [0.051, 7.01, -12.981], [4.124, 7.009, -12.982], [0.261, 10.75, -12.223], [3.916, 10.749, -12.221], [4.004, 3.15, -12.302], [0.172, 3.151, -12.302], [6.262, 0.965, -12.201], [2.088, 1.097, -11.662], [2.085, 8.336, -11.556], [6.258, 8.09, -11.503], [6.262, 5.604, -10.515], [2.088, 5.739, -10.54], [6.262, 2.488, -9.705], [0.049, 4.327, -9.487], [4.125, 4.327, -9.487], [2.088, 2.501, -9.529], [4.196, 10.616, -9.426], [8.328, 10.616, -9.428], [6.262, 9.208, -9.191], [2.087, 9.268, -9.128], [2.087, 7.344, -7.4], [6.261, 7.326, -7.418], [4.164, 5.837, -7.329], [0.009, 5.837, -7.329], [6.262, 1.547, -7.313], [8.319, 0.066, -7.257], [4.204, 0.067, -7.257], [2.087, 1.47, -7.239], [2.087, 2.952, -5.218], [2.087, 8.855, -5.218], [6.262, 2.952, -5.218], [6.262, 8.855, -5.218], [0.0, 10.331, -5.218], [0.0, 4.428, -5.218], [4.174, 10.331, -5.218], [4.174, 4.428, -5.218], [4.174, 5.904, -3.131], [4.174, 0.0, -3.131], [0.0, 5.904, -3.131], [0.0, 0.0, -3.131], [2.087, 1.476, -3.131], [2.087, 7.38, -3.131], [6.262, 1.476, -3.131], [6.262, 7.38, -3.131], [6.262, 8.855, -1.044], [6.262, 2.952, -1.044], [2.087, 8.855, -1.044], [2.087, 2.952, -1.044], [4.174, 4.428, -1.044], [4.174, 10.331, -1.044], [0.0, 4.428, -1.044], [0.0, 10.331, -1.044], [0.0, 0.0, 1.044], [0.0, 5.904, 1.044], [4.174, 0.0, 1.044], [4.174, 5.904, 1.044], [6.262, 7.38, 1.044], [6.262, 1.476, 1.044], [2.087, 7.38, 1.044], [2.087, 1.476, 1.044], [2.087, 2.952, 3.131], [2.087, 8.855, 3.131], [6.262, 2.952, 3.131], [6.262, 8.855, 3.131], [0.0, 10.331, 3.131], [0.0, 4.428, 3.131], [4.174, 10.331, 3.131], [4.174, 4.428, 3.131], [4.174, 5.904, 5.218], [4.174, 0.0, 5.218], [0.0, 5.904, 5.218], [0.0, 0.0, 5.218], [2.087, 1.476, 5.218], [2.087, 7.38, 5.218], [6.262, 1.476, 5.218], [6.262, 7.38, 5.218], [6.26, 2.927, 7.307], [2.086, 2.929, 7.305], [2.086, 8.893, 7.316], [6.261, 8.894, 7.315], [8.347, 4.4, 7.3], [4.174, 4.4, 7.3], [8.348, 10.386, 7.338], [4.173, 10.386, 7.338], [8.346, 5.984, 9.308], [4.173, 5.984, 9.308], [2.085, 7.407, 9.367], [6.26, 7.409, 9.365], [6.26, 1.518, 9.442], [2.085, 1.52, 9.437], [8.348, 11.77, 9.543], [4.172, 11.769, 9.543], [2.084, 3.34, 11.244], [6.259, 3.343, 11.246], [4.17, 10.143, 11.525], [8.348, 10.143, 11.525], [8.347, 4.824, 11.686], [4.171, 4.824, 11.686], [6.259, 8.618, 11.714], [2.084, 8.609, 11.716], [6.258, 1.332, 13.022], [2.083, 1.327, 13.015], [8.347, 7.047, 13.739], [4.169, 7.047, 13.739], [4.174, 3.17, 14.005], [8.342, 3.17, 14.005], [8.346, 11.372, 13.899], [4.171, 11.373, 13.9], [6.259, 5.243, 14.656], [2.084, 5.244, 14.651], [6.259, 9.485, 14.96], [2.085, 9.442, 14.96], [6.259, 1.15, 15.274], [2.084, 1.164, 15.267], [6.256, 7.294, 15.899], [2.081, 7.278, 15.928], [2.082, 3.384, 16.088], [6.257, 3.378, 16.095], [8.342, 5.318, 16.976], [4.173, 5.318, 16.977], [8.335, 9.05, 17.015], [4.18, 9.05, 17.015], [8.348, 1.582, 17.171], [4.168, 1.582, 17.171], [2.082, 11.181, 17.555], [6.257, 11.19, 17.585], [2.083, 3.739, 18.421], [6.258, 3.717, 18.43], [2.083, 6.892, 18.312], [6.257, 6.935, 18.273], [2.083, 9.214, 19.081], [6.257, 9.232, 19.09], [2.083, 1.345, 19.147], [6.257, 1.343, 19.16], [8.35, 11.179, 20.008], [4.164, 11.179, 20.008], [8.365, 3.147, 20.34], [4.15, 3.147, 20.339], [8.33, 7.423, 20.289], [4.184, 7.423, 20.289], [2.083, 5.301, 20.913], [6.257, 5.302, 20.972], [2.082, 9.611, 21.434], [6.257, 9.592, 21.445], [2.083, 1.002, 21.501], [6.258, 0.863, 21.492], [2.083, 3.357, 22.371], [6.257, 3.284, 22.317], [2.082, 7.303, 22.288], [6.257, 7.282, 22.365], [8.306, 5.314, 23.358], [4.207, 5.314, 23.357]]}}], "notes_on_the_results": {"notes": ["in cell 1 the two interfaces together are rich in the semiconductor's anions, as the search could choose among a face's endings and add atoms; a real contact with fewer to draw on could have another barrier", "the chemical potentials given are in the middle of the range that the two crystals allow; the search could add or remove atoms at those, as if from a reservoir, and the interface energy includes what that gained; had the two crystals been their only source, with pure elements left over, the same cells would give about 0.6 J/m², or less if those elements reacted in turn", "at electron barriers under 0.09 eV the Fermi level is inside r²SCAN's own conduction band, whose electrons may hold the barrier up", "in its cell the two crystals have mixed, so the interface isn't abrupt: the barrier there is that of the mixed layer found, and not of the contact's own crystal and face, and the interface energy includes the heat of that reaction, as far as this thin cell and short search let it go"]}, "run_times": ["structure search with the learned potential PET-MAD (166 atoms): 1,037 s on 16 vCPUs (AMD EPYC).", "r²SCAN relaxation in our DFT code (166 atoms): 2,405 s on 16 vCPUs (AMD EPYC).", "r²SCAN single point in our DFT code (166 atoms): 599 s on 16 vCPUs (AMD EPYC)."]}